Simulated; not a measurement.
{"formula": "Tl4YCl7", "space_group": "C2/m", "property": "relaxed structure and formation energy", "method": {"name": "r²SCAN+rVV10", "program": "our DFT code"}, "notes": ["A learned potential took the relaxation's first steps, and DFT finished it. No distortion of lower symmetry was looked for, except any that an order of spins or orbitals brings, so the crystal may be unstable against one.", "The values with spin–orbit coupling rest on a further run, with no atom moved. All the others leave it out. In our tests on six compounds, our DFT code and VASP differed by 0.01 eV per atom on average in the coupling's effect on the formation energy.", "The hull is built from a list of measured and predicted phases of these elements, in the same method. Most of those were relaxed by a learned potential and then loosely by DFT, which in a few left the potential's cell as it was.", "In our tests the cohesive energies of 22 transition metals missed by 0.4 eV per atom on average, and a compound carries its elements' errors in proportion.", "Without spin–orbit coupling, which lowers free atoms of Tl, Pb, Bi and Po, the cohesive energy is too high.", "A label such as Tl1 counts that element's sites, in the structure's order.", "Our list of phases has no other structure of this formula, so none was compared.", "The gap of a halide in r²SCAN+rVV10 is typically 25 to 35% too narrow, by our tests.", "With spin–orbit coupling a gap in r²SCAN+rVV10 is usually too narrow, so it needn't be nearer the real one than the gap without."], "values": {"formation_energy_eV_per_atom": -1.684, "energy_above_hull_meV_per_atom": 62, "cohesive_energy_eV_per_atom": 3.6, "band_gap_eV": 3.39, "gap_is_direct": false, "least_direct_gap_eV": 3.58, "density_g_per_cm3": 5.28, "volume_Å3_per_atom": 30.25, "magnetic_order": "none", "formation_energy_with_spin_orbit_eV_per_atom": -1.627, "band_gap_with_spin_orbit_eV": 3.17, "least_direct_gap_with_spin_orbit_eV": 3.37, "dimensions_of_bonding": 3, "is_polar": false, "nearest_neighbours_Å": {"Y–Cl": 2.61, "Tl–Cl": 2.81}, "neighbours": {"Tl1": "5 Cl (2 at 3.04, 1 at 3.06 and 2 at 3.61 Å) [3 more Cl at 3.81 to 3.83 Å]", "Tl2": "5 Cl (1 at 2.81, 2 at 3.20 and 2 at 3.28 Å) and 1 Tl at 3.36 Å [1 more Cl at 3.46 Å]", "Y": "6 Cl (2 at 2.61, 2 at 2.62 and 2 at 2.63 Å) [YCl₆ octahedron]", "Cl1": "2 Y at 2.62 Å (180° apart)", "Cl2": "1 Y at 2.61 Å and 2 Tl at 3.28 Å", "Cl3": "1 Y at 2.63 Å and 4 Tl (2 at 3.20 and 2 at 3.61 Å)", "Cl4": "4 Tl (1 at 2.81, 2 at 3.04 and 1 at 3.06 Å)"}, "lowest_mixture_of_other_formulas": [{"formula": "Tl2YCl5", "space_group": "Pnma", "share_of_atoms": 0.667, "formation_energy_eV_per_atom": -2.012, "structure_is_from": "Alexandria"}, {"formula": "TlCl", "space_group": "Pm-3m", "share_of_atoms": 0.333, "formation_energy_eV_per_atom": -1.214, "structure_is_from": "the Materials Project"}], "energy_above_that_mixture_meV_per_atom": 62}, "structure": {"cell": {"a": 19.876, "b": 5.243, "c": 7.209, "beta": 104.93}, "sites": [["Tl", "4i", 0.3042, 0, 0.7767], ["Tl", "4i", 0.4169, 0, 0.3673], ["Y", "2a", 0, 0, 0], ["Cl", "2b", 0, 0.5, 0], ["Cl", "4i", 0.0752, 0, 0.3545], ["Cl", "4i", 0.1174, 0, 0.8949], ["Cl", "4i", 0.2733, 0, 0.338]], "relaxed_in": "r²SCAN+rVV10", "before_relaxation": {"source": "a calculated one from the Alexandria database", "space_group": "C2/m", "cell": {"a": 21.784, "b": 5.246, "c": 7.633, "beta": 108.13}, "sites": [["Tl", "4i", 0.3047, 0, 0.7535], ["Tl", "4i", 0.4139, 0, 0.3672], ["Y", "2a", 0, 0, 0], ["Cl", "2b", 0, 0.5, 0], ["Cl", "4i", 0.0737, 0, 0.3474], ["Cl", "4i", 0.1065, 0, 0.9016], ["Cl", "4i", 0.278, 0, 0.336]]}}, "notes_on_the_results": {"notes": ["Through its 5 Cl, Tl1 shares edges with 5 Tl, and corners with 5 Tl (Tl–Cl–Tl 90 to 167°) and 2 Y. Through its 5 Cl, Tl2 shares edges with 3 Tl, and corners with 5 Tl (Tl–Cl–Tl 90 to 167°) and 4 Y. Through its 6 Cl, Y shares corners with 12 Tl and 2 Y (Y–Cl–Y 180°).", "The crystal's strongest bonds, judged by their lengths, formed layers before its relaxation, and now form a three-dimensional network. A bond that joins them, Tl–Tl, has shortened from 3.67 to 3.36 Å.", "The formation energy is relative to hcp Tl, hcp Y (ferromagnetic in r²SCAN+rVV10, unlike the real metal; the moments lower that metal by about 40 meV per Y atom) and Cl₂ molecules.", "No moments survive from a start with parallel spins.", "The band gap is indirect, from a point near k = (0, 0.44, 0) to the zone-boundary point k = (0, 0, 0.5). The least direct gap lies at the zone-boundary point k = (0, 0, 0.5). Here k is in the reciprocal axes of the conventional cell."], "on_the_method": {"known_error": "On compounds with a large volume per atom in our tests, it missed measured formation enthalpies by 0.06 eV per atom and volumes by 1.7% on average. Its competing phases and elements may have used any of our builds. Put on one zero, their energies agreed within 0.13 meV per atom in nine of ten, but about one magnetic run in fifty ended in another state."}}, "run_times": {"relaxation_and_ground_state": ["The learned potential PET-MAD, first guess at the structure, which DFT may not use (12 atoms): 19 s on 4 vCPUs (AMD EPYC).", "Our DFT code, r²SCAN+rVV10 single point, 2 runs (12 atoms): 6 s (25 k-points) and 28 s (36 k-points, spin-polarised) on 4 vCPUs (Intel Xeon).", "Our DFT code, r²SCAN+rVV10 relaxation, 3 runs (12 atoms): from 3 s (36 k-points, 2 steps) to 16 s (36 k-points, 8 steps) on 16 vCPUs, summing to 33 s.", "Our DFT code, r²SCAN+rVV10 single point with band energies, 2 runs (12 atoms, 36 k-points): 4 s (bands at 32 k-points) and 10 s (bands at 79 k-points) on 16 vCPUs.", "Our DFT code, r²SCAN+rVV10+SOC single point with band energies, 2 runs (12 atoms, 25 k-points): 14 s (bands at 12 k-points) and 15 s (with a search for the band edges over many further k-points) on 16 vCPUs (Intel Xeon).", "Together these used 24 vCPU-minutes."]}}